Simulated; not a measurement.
{"material": "ScPd₃ on Ge(111)", "family": "metallic compounds on silicon and germanium", "design": {"semiconductor": "Ge", "face": "(111)", "contact": "ScPd3"}, "name": "ScPd₃ on Ge(111)", "semiconductor": "Ge", "semiconductor_face": "(111)", "contact": "ScPd3", "contact_structure": "relaxed from COD 1523568", "contact_space_group": "Pm-3m", "spin": "none, so any magnetic order is left out", "terminating_element": null, "segregated_element": null, "method": "Periodic cells of alternating semiconductor and contact, each with two interfaces and its own orientation of the contact, which takes the strain. The learned potential PET-MAD chose each cell's endings and arrangement. Our DFT code then relaxed all but the semiconductor's middle in r²SCAN (PAW, 480 eV). A barrier joins r²SCAN's Fermi level to the bulk's HSE06 band edges through the electrostatic potential in that middle, with spin–orbit coupling in the valence edge. It and the interface energy are means of the cell's two interfaces. The interface energy is against the bulk semiconductor and the strained contact, whose strain energy is the learned potential's, at the chemical potentials given, and against the pure element for any added atoms. A relaxation has settled once its forces are under 0.12 eV/Å and the next step promises under 0.03 eV, or once they are under 0.35 eV/Å and two steps have gained under 0.03 eV.", "check_against_measurements": {"summary": "This method failed its comparison with measurements on such contacts. Against published barriers of 12 compound contacts on Si and Ge, half of them sputtered nitrides and most with one reading, it was 0.30 eV off (root mean square). The difference between two contacts was 0.36 eV off, which is worse than the 0.26 eV of predicting none, and had the right sign in only 7 of 18 pairs that differ by 0.2 eV or more. Three of the nitrides, including the worst miss, had an amorphous layer at the interface, which the calculation lacks, but it fails without them too. SiGe and interface energies are unchecked. So these values are this method's, and aren't known to be a real contact's.", "properties": {}}, "known_limit": "In the comparison with measurements, six of the seven contacts on Ge whose electron barriers were calculated under 0.35 eV measure 0.49 to 0.60 eV. So a low calculated electron barrier on Ge, or a high one for holes, is probably not a real contact's.", "notes": ["every interface is clean and at 0 K; the search lets the outer 3 to 4 Å of each crystal mix, which for a reactive metal can take up most or all of the contact, as that may be only 11 Å thick", "the search is short and can miss the lowest arrangement, and the barriers have no image lowering or band bending", "the k-mesh is shifted to leave out the zone's centre, so states at a band's very edge aren't sampled; a negative barrier means that the Fermi level lies in the band, and its size is rough", "VASP supplied the band edges' small steps from the k-mesh to the true extrema, and the spin–orbit shift"], "caution": "Some of these results are doubtful; see the notes after them.", "electron_barrier_eV": 0.69, "hole_barrier_eV": -0.04, "hse06_band_gap_eV": 0.65, "interface_energy_J_per_m2": 0.26, "values_are": "means over the cells", "cells_without_a_result": 0, "barrier_standard_error_eV": 0.1, "barrier_standard_error_is": "from the 0.14 eV by which such a contact's cells usually scatter", "chemical_potentials_against_the_elements_eV": {"Ge": 0.0, "Sc": -1.77, "Pd": -0.59}, "cells": [{"contact_face": "(111)", "contact_strains_percent": [-5.5, -5.5], "area_angstrom2": 97.6, "formula": "Ge110Pd73Sc25", "electron_barrier_eV": 0.66, "hole_barrier_eV": -0.01, "interface_energy_J_per_m2": 0.19, "depth_of_the_deepest_atom_whose_bonding_differs_from_the_bulks_angstrom": 4.1, "k_mesh": [4, 4, 1], "largest_force_eV_per_angstrom": 0.07, "relaxation_settled": true, "thickest_mixed_layer_angstrom": 4.3, "contact_atoms": 98, "contact_atoms_over_3.6_angstrom_from_the_semiconductors": 36, "structure_from_the_learned_potential": {"lattice_angstrom": [[-2.007, 10.427, 0.0], [-8.027, -6.951, 0.0], [1.639, 7.84, 40.139]], "species": ["Sc", "Pd", "Pd", "Sc", "Sc", "Pd", "Pd", "Pd", "Sc", "Pd", "Pd", "Pd", "Pd", "Pd", "Pd", "Pd", "Ge", "Ge", "Ge", "Sc", "Pd", "Pd", "Ge", "Pd", "Pd", "Sc", "Sc", "Sc", "Pd", "Pd", "Pd", "Ge", "Pd", "Ge", "Ge", "Ge", "Ge", "Pd", "Pd", "Pd", "Pd", "Ge", "Ge", "Ge", "Sc", "Ge", "Ge", "Ge", "Ge", "Ge", "Ge", "Ge", "Ge", "Ge", "Ge", "Ge", "Ge", "Ge", "Ge", "Ge", "Ge", "Ge", "Ge", "Ge", "Ge", "Ge", "Ge", "Ge", "Ge", "Ge", "Ge", "Ge", "Ge", "Ge", "Ge", "Ge", "Ge", "Ge", "Ge", "Ge", "Ge", "Ge", "Ge", "Ge", "Ge", "Ge", "Ge", "Ge", "Ge", "Ge", "Ge", "Ge", "Ge", "Ge", "Ge", "Ge", "Ge", "Ge", "Ge", "Ge", "Ge", "Ge", "Ge", "Ge", "Ge", "Ge", "Ge", "Ge", "Ge", "Ge", "Ge", "Ge", "Ge", "Ge", "Ge", "Ge", "Ge", "Ge", "Ge", "Ge", "Ge", "Ge", "Ge", "Ge", "Ge", "Ge", "Ge", "Ge", "Ge", "Pd", "Ge", "Pd", "Ge", "Ge", "Ge", "Ge", "Pd", "Pd", "Pd", "Ge", "Ge", "Pd", "Ge", "Pd", "Ge", "Pd", "Sc", "Pd", "Sc", "Sc", "Sc", "Pd", "Pd", "Pd", "Pd", "Ge", "Ge", "Ge", "Ge", "Ge", "Pd", "Pd", "Pd", "Pd", "Pd", "Pd", "Pd", "Pd", "Pd", "Pd", "Sc", "Pd", "Sc", "Pd", "Sc", "Sc", "Pd", "Pd", "Pd", "Pd", "Sc", "Sc", "Sc", "Sc", "Pd", "Pd", "Pd", "Pd", "Pd", "Pd", "Pd", "Pd", "Pd", "Pd", "Pd", "Pd", "Sc", "Sc", "Sc", "Sc", "Pd", "Pd", "Pd", "Pd", "Pd", "Pd", "Pd", "Pd"], "cartesian_positions_angstrom": [[-6.931, 0.546, -16.593], [-7.443, 3.171, -16.586], [-3.993, -2.881, -16.56], [-1.863, -1.203, -16.315], [-5.908, -4.674, -16.405], [-4.444, -0.358, -16.487], [-3.402, 6.678, -16.309], [-4.983, 2.294, -16.315], [-2.983, 4.04, -16.088], [-0.429, 3.112, -15.866], [-0.95, 5.786, -16.253], [-2.469, 1.383, -16.084], [-1.338, 8.382, -15.915], [-6.483, -2.067, -16.354], [0.089, 0.563, -16.182], [-5.454, 4.887, -16.154], [-5.049, 6.83, -14.479], [-5.017, 0.763, -14.291], [-8.864, -2.242, -14.03], [-7.428, 2.653, -14.053], [-3.2, -0.885, -13.949], [-7.471, -0.166, -13.977], [-7.218, -5.182, -13.8], [-4.573, 3.17, -13.654], [-2.275, 9.887, -13.659], [-2.04, 1.777, -13.486], [-2.392, 7.221, -13.626], [-5.734, -2.344, -13.806], [-4.745, -5.23, -13.601], [-2.543, 4.649, -12.302], [-7.858, -3.389, -12.079], [-4.956, 4.949, -11.84], [-5.644, 7.337, -12.072], [-1.93, -1.158, -11.796], [-8.802, 2.251, -11.576], [-6.525, 0.428, -11.711], [-4.05, 2.001, -11.434], [-0.354, 0.728, -11.114], [-8.82, -0.263, -11.233], [-6.327, 2.982, -11.247], [-4.249, -0.488, -11.184], [-5.813, -2.447, -10.928], [-3.292, 6.788, -10.887], [-1.769, 2.829, -10.718], [-7.905, 5.199, -11.01], [-0.033, 0.083, -8.734], [-8.085, -0.015, -8.804], [-6.062, 3.406, -8.784], [-4.046, -0.022, -8.744], [-5.973, -3.392, -8.578], [-3.925, 6.94, -8.524], [-2.004, 3.425, -8.399], [-6.067, 1.102, -7.833], [-8.022, 4.632, -7.822], [-1.941, 8.174, -7.788], [-4.073, 4.593, -7.802], [-8.02, -2.269, -7.772], [-3.951, -2.286, -7.778], [-2.054, 1.086, -7.744], [-8.027, -2.317, -5.325], [-2.007, 8.11, -5.325], [-6.02, 1.158, -5.325], [-8.027, 4.634, -5.325], [-2.007, 1.158, -5.325], [-4.013, 4.634, -5.325], [-4.013, -2.317, -5.325], [-6.02, -1.158, -4.506], [-8.027, 2.317, -4.506], [-4.013, 2.317, -4.506], [-6.02, 5.793, -4.506], [-8.027, -4.634, -4.506], [-2.007, 5.793, -4.506], [-2.007, -1.158, -4.506], [-6.02, -1.158, -2.048], [-8.027, 2.317, -2.048], [-4.013, 2.317, -2.048], [-6.02, 5.793, -2.048], [-8.027, -4.634, -2.048], [-2.007, 5.793, -2.048], [-2.007, -1.158, -2.048], [-4.013, 0.0, -1.229], [-6.02, 3.476, -1.229], [-2.007, 3.476, -1.229], [-4.013, 6.951, -1.229], [-6.02, -3.476, -1.229], [-8.027, 0.0, -1.229], [-2.007, 10.427, -1.229], [-4.013, 0.0, 1.229], [-6.02, 3.476, 1.229], [-2.007, 3.476, 1.229], [-4.013, 6.951, 1.229], [-6.02, -3.476, 1.229], [-8.027, 0.0, 1.229], [0.0, 0.0, 1.229], [-2.007, 1.158, 2.048], [-4.013, 4.634, 2.048], [-8.027, -2.317, 2.048], [-2.007, 8.11, 2.048], [-4.013, -2.317, 2.048], [-6.02, 1.158, 2.048], [-8.027, 4.634, 2.048], [-2.007, 1.158, 4.506], [-4.013, 4.634, 4.506], [-8.027, -2.317, 4.506], [-2.007, 8.11, 4.506], [-4.013, -2.317, 4.506], [-6.02, 1.158, 4.506], [-8.027, 4.634, 4.506], [-8.027, -4.634, 5.325], [-2.007, 5.793, 5.325], [-6.02, -1.158, 5.325], [-8.027, 2.317, 5.325], [-2.007, -1.158, 5.325], [-4.013, 2.317, 5.325], [-6.02, 5.793, 5.325], [-8.048, -4.67, 7.749], [-6.016, -1.142, 7.759], [-8.038, 2.321, 7.788], [-3.994, 2.369, 7.784], [-5.952, 5.827, 7.79], [-2.008, -1.257, 7.819], [-2.071, 5.799, 7.938], [-6.021, -3.5, 8.44], [-3.988, 0.01, 8.548], [-6.033, 3.516, 8.583], [-0.027, -0.026, 8.593], [-8.001, 0.01, 8.654], [-1.92, 3.443, 8.803], [-4.079, 6.922, 9.013], [-3.671, 2.214, 10.448], [-6.682, -3.203, 10.747], [-8.673, -1.522, 10.877], [-4.012, -0.234, 11.016], [-7.374, 0.744, 11.007], [-5.747, 3.675, 11.032], [-0.209, -0.069, 11.058], [-0.885, 2.618, 11.116], [-4.073, 8.577, 11.412], [-4.614, 5.864, 11.446], [-2.824, 4.125, 11.722], [-2.25, 7.029, 11.789], [-6.097, -1.146, 12.039], [-4.361, -2.996, 12.17], [-7.904, 2.948, 12.229], [-6.821, -5.135, 12.448], [-2.234, 0.686, 12.52], [-5.22, 1.619, 12.968], [-8.2, 0.32, 13.417], [-8.515, -2.489, 13.592], [-2.278, 9.388, 13.857], [-6.381, 4.931, 13.944], [-3.742, 4.492, 14.016], [-4.742, 7.419, 14.116], [-5.925, -3.215, 14.17], [-0.368, 1.888, 14.317], [-3.251, -0.544, 14.352], [-2.836, 2.212, 14.426], [-5.991, -0.686, 14.489], [-2.393, 6.514, 14.426], [-7.411, 2.393, 14.711], [-1.398, -0.245, 16.276], [-7.828, -2.909, 16.257], [-4.887, 5.757, 16.402], [-6.387, 1.432, 16.766], [-6.883, 4.05, 16.571], [-2.302, 4.937, 16.435], [-3.916, 0.608, 16.512], [-8.966, 2.372, 16.623], [-2.913, 7.611, 16.521], [-5.366, -3.82, 16.758], [-8.364, -0.256, 16.503], [-1.821, 2.368, 16.668], [-4.388, 3.218, 16.638], [-5.908, -1.171, 16.832], [-7.346, -5.493, 16.792], [-3.432, -2.08, 16.724], [-3.843, 8.691, 18.902], [-7.862, 5.171, 19.17], [-2.843, 3.497, 18.941], [-6.875, -0.004, 19.139], [-3.335, 6.066, 18.86], [-7.373, 2.595, 19.116], [-2.347, 0.856, 18.902], [-6.375, -2.658, 19.096], [-5.849, 6.924, 19.04], [-9.882, 3.465, 19.118], [-4.845, 1.734, 19.042], [-8.83, -1.757, 18.799], [-4.358, -0.879, 19.047], [-8.367, -4.36, 19.077], [-5.368, 4.333, 18.962], [-9.364, 0.863, 18.923], [-1.809, 6.35, 21.221], [-5.843, 2.884, 21.505], [-0.812, 1.166, 21.519], [-4.843, -2.323, 21.44], [-1.326, 3.749, 21.377], [-5.37, 0.273, 21.44], [-2.314, 8.968, 21.415], [-6.361, 5.462, 21.487], [-3.858, 4.633, 21.296], [-7.865, 1.153, 21.529], [-2.79, -0.579, 21.282], [-6.842, -4.073, 21.528], [-4.32, 7.224, 21.296], [-8.346, 3.755, 21.713], [-3.304, 2.041, 21.312], [-7.351, -1.468, 21.462]]}, "structure_relaxed_in_r2scan": {"lattice_angstrom": [[-2.007, 10.427, 0.0], [-8.027, -6.951, 0.0], [1.627, 7.866, 40.118]], "species": ["Sc", "Pd", "Pd", "Sc", "Sc", "Pd", "Pd", "Pd", "Sc", "Pd", "Pd", "Pd", "Pd", "Pd", "Pd", "Pd", "Ge", "Ge", "Ge", "Sc", "Pd", "Pd", "Ge", "Pd", "Pd", "Sc", "Sc", "Sc", "Pd", "Pd", "Pd", "Ge", "Pd", "Ge", "Ge", "Ge", "Ge", "Pd", "Pd", "Pd", "Pd", "Ge", "Ge", "Ge", "Sc", "Ge", "Ge", "Ge", "Ge", "Ge", "Ge", "Ge", "Ge", "Ge", "Ge", "Ge", "Ge", "Ge", "Ge", "Ge", "Ge", "Ge", "Ge", "Ge", "Ge", "Ge", "Ge", "Ge", "Ge", "Ge", "Ge", "Ge", "Ge", "Ge", "Ge", "Ge", "Ge", "Ge", "Ge", "Ge", "Ge", "Ge", "Ge", "Ge", "Ge", "Ge", "Ge", "Ge", "Ge", "Ge", "Ge", "Ge", "Ge", "Ge", "Ge", "Ge", "Ge", "Ge", "Ge", "Ge", "Ge", "Ge", "Ge", "Ge", "Ge", "Ge", "Ge", "Ge", "Ge", "Ge", "Ge", "Ge", "Ge", "Ge", "Ge", "Ge", "Ge", "Ge", "Ge", "Ge", "Ge", "Ge", "Ge", "Ge", "Ge", "Ge", "Ge", "Ge", "Ge", "Pd", "Ge", "Pd", "Ge", "Ge", "Ge", "Ge", "Pd", "Pd", "Pd", "Ge", "Ge", "Pd", "Ge", "Pd", "Ge", "Pd", "Sc", "Pd", "Sc", "Sc", "Sc", "Pd", "Pd", "Pd", "Pd", "Ge", "Ge", "Ge", "Ge", "Ge", "Pd", "Pd", "Pd", "Pd", "Pd", "Pd", "Pd", "Pd", "Pd", "Pd", "Sc", "Pd", "Sc", "Pd", "Sc", "Sc", "Pd", "Pd", "Pd", "Pd", "Sc", "Sc", "Sc", "Sc", "Pd", "Pd", "Pd", "Pd", "Pd", "Pd", "Pd", "Pd", "Pd", "Pd", "Pd", "Pd", "Sc", "Sc", "Sc", "Sc", "Pd", "Pd", "Pd", "Pd", "Pd", "Pd", "Pd", "Pd"], "cartesian_positions_angstrom": [[-6.918, 0.537, -16.598], [-7.411, 3.151, -16.57], [-3.969, -2.903, -16.517], [-1.847, -1.217, -16.321], [-5.91, -4.69, -16.445], [-4.425, -0.374, -16.451], [-3.382, 6.66, -16.305], [-4.957, 2.271, -16.293], [-2.967, 4.023, -16.109], [-0.399, 3.095, -15.77], [-0.929, 5.772, -16.22], [-2.44, 1.356, -16.014], [-1.32, 8.379, -15.878], [-6.463, -2.082, -16.341], [0.109, 0.554, -16.243], [-5.438, 4.87, -16.075], [-5.0, 6.79, -14.454], [-5.041, 0.775, -14.277], [-8.862, -2.228, -13.993], [-7.462, 2.691, -14.029], [-3.233, -0.87, -13.942], [-7.464, -0.156, -13.917], [-7.237, -5.186, -13.813], [-4.615, 3.188, -13.645], [-2.344, 9.943, -13.708], [-2.064, 1.814, -13.439], [-2.367, 7.265, -13.606], [-5.722, -2.338, -13.802], [-4.788, -5.188, -13.601], [-2.576, 4.659, -12.307], [-7.846, -3.395, -12.036], [-4.997, 4.967, -11.832], [-5.64, 7.344, -12.07], [-1.934, -1.192, -11.806], [-8.822, 2.267, -11.564], [-6.542, 0.418, -11.615], [-4.102, 1.976, -11.381], [-0.365, 0.712, -11.138], [-8.835, -0.244, -11.232], [-6.344, 2.983, -11.222], [-4.226, -0.511, -11.157], [-5.793, -2.453, -10.928], [-3.297, 6.769, -10.877], [-1.787, 2.827, -10.746], [-7.908, 5.173, -10.95], [-0.047, 0.082, -8.74], [-8.092, -0.009, -8.8], [-6.046, 3.417, -8.762], [-4.053, -0.012, -8.712], [-5.987, -3.391, -8.578], [-3.94, 6.95, -8.519], [-2.023, 3.442, -8.421], [-6.076, 1.112, -7.832], [-8.03, 4.629, -7.832], [-1.943, 8.181, -7.794], [-4.08, 4.608, -7.793], [-8.03, -2.273, -7.784], [-3.961, -2.287, -7.776], [-2.053, 1.099, -7.754], [-8.027, -2.317, -5.325], [-2.007, 8.11, -5.325], [-6.02, 1.158, -5.325], [-8.027, 4.634, -5.325], [-2.007, 1.158, -5.325], [-4.013, 4.634, -5.325], [-4.013, -2.317, -5.325], [-6.02, -1.158, -4.506], [-8.027, 2.317, -4.506], [-4.013, 2.317, -4.506], [-6.02, 5.793, -4.506], [-8.027, -4.634, -4.506], [-2.007, 5.793, -4.506], [-2.007, -1.158, -4.506], [-6.02, -1.158, -2.048], [-8.027, 2.317, -2.048], [-4.013, 2.317, -2.048], [-6.02, 5.793, -2.048], [-8.027, -4.634, -2.048], [-2.007, 5.793, -2.048], [-2.007, -1.158, -2.048], [-4.013, 0.0, -1.229], [-6.02, 3.476, -1.229], [-2.007, 3.476, -1.229], [-4.013, 6.951, -1.229], [-6.02, -3.476, -1.229], [-8.027, 0.0, -1.229], [-2.007, 10.427, -1.229], [-4.013, 0.0, 1.229], [-6.02, 3.476, 1.229], [-2.007, 3.476, 1.229], [-4.013, 6.951, 1.229], [-6.02, -3.476, 1.229], [-8.027, 0.0, 1.229], [0.0, 0.0, 1.229], [-2.007, 1.158, 2.048], [-4.013, 4.634, 2.048], [-8.027, -2.317, 2.048], [-2.007, 8.11, 2.048], [-4.013, -2.317, 2.048], [-6.02, 1.158, 2.048], [-8.027, 4.634, 2.048], [-2.007, 1.158, 4.506], [-4.013, 4.634, 4.506], [-8.027, -2.317, 4.506], [-2.007, 8.11, 4.506], [-4.013, -2.317, 4.506], [-6.02, 1.158, 4.506], [-8.027, 4.634, 4.506], [-8.027, -4.634, 5.325], [-2.007, 5.793, 5.325], [-6.02, -1.158, 5.325], [-8.027, 2.317, 5.325], [-2.007, -1.158, 5.325], [-4.013, 2.317, 5.325], [-6.02, 5.793, 5.325], [-8.045, -4.678, 7.751], [-6.029, -1.145, 7.759], [-8.033, 2.314, 7.785], [-4.013, 2.353, 7.789], [-5.958, 5.818, 7.783], [-2.002, -1.258, 7.815], [-2.082, 5.777, 7.914], [-6.017, -3.502, 8.441], [-3.985, -0.014, 8.552], [-6.048, 3.515, 8.61], [-0.015, -0.034, 8.594], [-8.015, -0.002, 8.622], [-1.922, 3.429, 8.779], [-4.073, 6.908, 8.963], [-3.671, 2.212, 10.435], [-6.664, -3.24, 10.766], [-8.68, -1.539, 10.852], [-4.017, -0.249, 11.022], [-7.357, 0.706, 10.987], [-5.715, 3.707, 11.059], [-0.196, -0.112, 11.047], [-0.87, 2.632, 11.152], [-4.034, 8.614, 11.502], [-4.538, 5.912, 11.405], [-2.848, 4.085, 11.734], [-2.2, 7.072, 11.759], [-6.099, -1.173, 12.054], [-4.328, -2.989, 12.13], [-7.88, 2.909, 12.217], [-6.842, -5.223, 12.424], [-2.221, 0.707, 12.534], [-5.251, 1.566, 12.996], [-8.201, 0.32, 13.409], [-8.529, -2.501, 13.506], [-2.286, 9.412, 13.862], [-6.349, 4.921, 13.907], [-3.713, 4.489, 14.045], [-4.711, 7.391, 14.124], [-5.926, -3.303, 14.113], [-0.363, 1.888, 14.316], [-3.321, -0.556, 14.332], [-2.843, 2.199, 14.463], [-6.08, -0.793, 14.514], [-2.361, 6.505, 14.449], [-7.438, 2.403, 14.702], [-1.397, -0.225, 16.23], [-7.831, -2.86, 16.134], [-4.896, 5.764, 16.377], [-6.401, 1.449, 16.742], [-6.891, 4.07, 16.532], [-2.319, 4.955, 16.461], [-3.916, 0.617, 16.505], [-8.969, 2.404, 16.631], [-2.92, 7.627, 16.503], [-5.385, -3.786, 16.728], [-8.375, -0.242, 16.56], [-1.807, 2.388, 16.684], [-4.402, 3.226, 16.682], [-5.92, -1.151, 16.869], [-7.351, -5.456, 16.83], [-3.433, -2.069, 16.752], [-3.84, 8.703, 18.885], [-7.864, 5.185, 19.169], [-2.85, 3.508, 18.948], [-6.885, 0.01, 19.152], [-3.343, 6.08, 18.866], [-7.38, 2.611, 19.106], [-2.349, 0.865, 18.902], [-6.379, -2.655, 19.116], [-5.848, 6.934, 19.034], [-9.878, 3.472, 19.123], [-4.853, 1.742, 19.018], [-8.825, -1.761, 18.784], [-4.364, -0.871, 19.047], [-8.374, -4.354, 19.102], [-5.375, 4.346, 18.949], [-9.375, 0.866, 18.914], [-1.796, 6.352, 21.224], [-5.843, 2.89, 21.454], [-0.814, 1.174, 21.543], [-4.84, -2.326, 21.443], [-1.324, 3.755, 21.389], [-5.361, 0.278, 21.431], [-2.303, 8.983, 21.416], [-6.348, 5.474, 21.476], [-3.85, 4.643, 21.3], [-7.862, 1.165, 21.517], [-2.788, -0.575, 21.267], [-6.834, -4.071, 21.534], [-4.306, 7.234, 21.302], [-8.331, 3.762, 21.766], [-3.304, 2.046, 21.289], [-7.336, -1.459, 21.468]]}}, {"contact_face": "(111)", "contact_strains_percent": [-5.5, -5.5], "area_angstrom2": 97.6, "formula": "Ge110Pd74Sc24", "electron_barrier_eV": 0.71, "hole_barrier_eV": -0.06, "interface_energy_J_per_m2": 0.33, "k_mesh": [4, 4, 1], "largest_force_eV_per_angstrom": 0.041, "relaxation_settled": true, "thickest_mixed_layer_angstrom": 4.6, "contact_atoms": 98, "contact_atoms_over_3.6_angstrom_from_the_semiconductors": 37, "structure_from_the_learned_potential": {"lattice_angstrom": [[-2.007, 10.427, 0.0], [-8.027, -6.951, 0.0], [-0.055, 6.053, 40.668]], "species": ["Sc", "Sc", "Sc", "Sc", "Pd", "Pd", "Pd", "Pd", "Pd", "Pd", "Pd", "Pd", "Ge", "Pd", "Pd", "Ge", "Pd", "Pd", "Pd", "Pd", "Sc", "Pd", "Ge", "Pd", "Ge", "Sc", "Sc", "Sc", "Ge", "Pd", "Pd", "Ge", "Pd", "Ge", "Pd", "Pd", "Ge", "Pd", "Ge", "Pd", "Ge", "Ge", "Ge", "Pd", "Ge", "Ge", "Ge", "Ge", "Ge", "Ge", "Ge", "Ge", "Ge", "Ge", "Ge", "Ge", "Ge", "Ge", "Ge", "Ge", "Ge", "Ge", "Ge", "Ge", "Ge", "Ge", "Ge", "Ge", "Ge", "Ge", "Ge", "Ge", "Ge", "Ge", "Ge", "Ge", "Ge", "Ge", "Ge", "Ge", "Ge", "Ge", "Ge", "Ge", "Ge", "Ge", "Ge", "Ge", "Ge", "Ge", "Ge", "Ge", "Ge", "Ge", "Ge", "Ge", "Ge", "Ge", "Ge", "Ge", "Ge", "Ge", "Ge", "Ge", "Ge", "Ge", "Ge", "Ge", "Ge", "Ge", "Ge", "Ge", "Ge", "Ge", "Ge", "Ge", "Ge", "Ge", "Ge", "Ge", "Ge", "Ge", "Ge", "Ge", "Ge", "Ge", "Ge", "Ge", "Ge", "Pd", "Ge", "Pd", "Pd", "Ge", "Ge", "Pd", "Pd", "Pd", "Ge", "Ge", "Pd", "Pd", "Ge", "Ge", "Pd", "Ge", "Ge", "Pd", "Pd", "Sc", "Sc", "Ge", "Sc", "Pd", "Pd", "Sc", "Pd", "Ge", "Ge", "Ge", "Pd", "Pd", "Pd", "Pd", "Pd", "Pd", "Pd", "Pd", "Pd", "Sc", "Sc", "Pd", "Pd", "Sc", "Sc", "Pd", "Sc", "Sc", "Sc", "Sc", "Pd", "Pd", "Pd", "Pd", "Pd", "Pd", "Pd", "Pd", "Pd", "Pd", "Pd", "Pd", "Sc", "Sc", "Sc", "Sc", "Pd", "Pd", "Pd", "Pd", "Pd", "Pd", "Pd", "Pd", "Pd", "Pd", "Pd", "Pd"], "cartesian_positions_angstrom": [[-4.949, 0.111, -16.849], [-6.004, 5.765, -16.706], [-0.734, 3.834, -16.867], [-1.874, 9.06, -16.611], [-5.356, 2.964, -16.403], [-7.862, 3.944, -16.609], [-6.072, -2.656, -16.855], [-2.42, -0.432, -16.646], [-7.374, 1.288, -16.582], [-4.005, 7.361, -16.483], [-1.468, 6.474, -16.586], [-0.363, 1.311, -16.548], [-7.37, -0.967, -15.559], [-3.379, 4.752, -16.408], [-2.846, 2.108, -16.081], [-6.601, -4.607, -15.046], [-4.164, -1.95, -14.982], [-3.54, 8.963, -14.294], [-9.319, 3.518, -14.204], [-5.835, 0.417, -14.232], [-6.636, 3.184, -14.114], [-1.202, 4.759, -14.233], [-3.376, 0.34, -14.26], [-8.648, 0.818, -14.045], [-6.207, 6.236, -13.932], [-3.135, 6.5, -13.839], [-1.072, 2.094, -13.625], [-6.423, -2.316, -13.35], [-3.638, 3.623, -14.207], [-7.972, 5.083, -12.297], [-4.366, 1.963, -12.402], [-2.104, 9.023, -12.254], [-3.557, -2.533, -12.124], [-6.96, 1.06, -12.042], [-4.899, 4.903, -12.371], [-2.176, -0.001, -12.074], [-0.895, 4.551, -11.702], [-9.228, 0.029, -11.24], [-6.409, 3.35, -11.138], [-1.973, 2.499, -10.96], [-7.982, -6.036, -11.025], [-5.613, -3.374, -10.891], [-4.373, -0.308, -11.021], [-6.782, -1.146, -10.927], [-3.69, 6.713, -10.981], [-8.073, -0.038, -8.835], [-1.973, 3.496, -8.724], [-6.055, 3.428, -8.664], [-8.022, -6.88, -8.647], [-4.027, 0.017, -8.59], [-5.97, -3.47, -8.492], [-4.0, 6.943, -8.563], [-4.006, 4.596, -7.828], [-1.974, 8.128, -7.835], [-6.088, 1.115, -7.814], [-8.038, -2.288, -7.799], [-2.009, 1.209, -7.796], [-8.012, 4.617, -7.756], [-3.977, -2.288, -7.75], [-8.027, -2.317, -5.325], [-2.007, 8.11, -5.325], [-6.02, 1.158, -5.325], [-8.027, 4.634, -5.325], [-2.007, 1.158, -5.325], [-4.013, 4.634, -5.325], [-4.013, -2.317, -5.325], [-6.02, -1.158, -4.506], [-8.027, 2.317, -4.506], [-4.013, 2.317, -4.506], [-6.02, 5.793, -4.506], [-8.027, -4.634, -4.506], [-2.007, 5.793, -4.506], [-2.007, -1.158, -4.506], [-6.02, -1.158, -2.048], [-8.027, 2.317, -2.048], [-4.013, 2.317, -2.048], [-6.02, 5.793, -2.048], [-8.027, -4.634, -2.048], [-2.007, 5.793, -2.048], [-2.007, -1.158, -2.048], [-4.013, 0.0, -1.229], [-6.02, 3.476, -1.229], [-2.007, 3.476, -1.229], [-4.013, 6.951, -1.229], [-6.02, -3.476, -1.229], [-8.027, 0.0, -1.229], [-2.007, 10.427, -1.229], [-4.013, 0.0, 1.229], [-6.02, 3.476, 1.229], [-2.007, 3.476, 1.229], [-4.013, 6.951, 1.229], [-6.02, -3.476, 1.229], [-8.027, 0.0, 1.229], [0.0, 0.0, 1.229], [-2.007, 1.158, 2.048], [-4.013, 4.634, 2.048], [-8.027, -2.317, 2.048], [-2.007, 8.11, 2.048], [-4.013, -2.317, 2.048], [-6.02, 1.158, 2.048], [-8.027, 4.634, 2.048], [-2.007, 1.158, 4.506], [-4.013, 4.634, 4.506], [-8.027, -2.317, 4.506], [-2.007, 8.11, 4.506], [-4.013, -2.317, 4.506], [-6.02, 1.158, 4.506], [-8.027, 4.634, 4.506], [-8.027, -4.634, 5.325], [-2.007, 5.793, 5.325], [-6.02, -1.158, 5.325], [-8.027, 2.317, 5.325], [-2.007, -1.158, 5.325], [-4.013, 2.317, 5.325], [-6.02, 5.793, 5.325], [-2.013, 5.822, 7.736], [-1.957, -1.136, 7.774], [-6.017, -1.222, 7.837], [-4.096, 2.345, 7.813], [-6.03, 5.72, 7.835], [-7.972, 2.39, 7.776], [-7.991, -4.699, 7.846], [-2.015, 3.473, 8.459], [-8.024, 0.052, 8.519], [-4.035, 6.981, 8.582], [-3.995, -0.008, 8.55], [-5.994, -3.544, 8.781], [-9.997, 3.41, 8.808], [-6.02, 3.473, 8.931], [-5.538, 7.137, 10.644], [-2.356, 4.418, 10.684], [-6.076, -4.751, 11.053], [-2.744, 6.865, 10.788], [-8.331, 0.81, 10.854], [-4.062, -0.328, 10.998], [-6.834, 2.781, 11.268], [-1.791, 9.847, 11.245], [-4.696, 4.463, 11.665], [-5.598, -2.46, 11.731], [-2.009, -1.622, 11.792], [-8.107, -2.73, 11.847], [-6.376, -0.14, 12.145], [-0.285, 1.671, 12.081], [-4.769, 1.854, 12.345], [-2.498, 2.81, 12.505], [-7.332, 4.406, 13.077], [-3.675, 6.202, 13.021], [-1.056, 6.751, 12.993], [-6.235, 6.569, 13.375], [-2.405, 0.353, 13.735], [-7.352, 1.892, 14.004], [-1.312, 4.447, 14.034], [-6.814, -3.792, 14.325], [-7.647, -6.386, 14.316], [-4.291, 8.218, 14.368], [-4.46, 3.731, 14.63], [-4.955, 0.657, 14.605], [-7.182, -0.904, 14.623], [-1.908, 8.489, 14.771], [-4.68, -1.885, 14.926], [-2.649, 6.027, 15.282], [-1.711, 2.444, 15.282], [-6.933, 4.673, 15.571], [-8.405, 0.382, 16.575], [-6.246, 2.181, 16.578], [-1.379, 0.251, 16.722], [-5.455, -3.25, 16.857], [-7.494, -4.834, 16.808], [-3.4, -1.405, 16.971], [-4.954, 6.26, 16.89], [-8.389, -2.312, 16.96], [-5.961, -0.53, 16.921], [-3.174, 4.026, 17.071], [-3.747, 1.345, 17.036], [-8.825, 3.046, 16.964], [-2.945, 8.08, 17.032], [-5.91, 3.604, 18.775], [-1.917, 6.989, 19.167], [-4.958, -1.673, 19.239], [-0.974, 1.802, 19.088], [-4.451, 7.888, 19.368], [-8.453, 4.44, 19.192], [-3.446, 2.677, 19.408], [-7.477, -0.806, 19.242], [-3.95, 5.3, 19.304], [-7.923, 1.798, 19.084], [-2.918, 0.064, 19.359], [-6.987, -3.416, 19.258], [-6.471, 6.154, 19.266], [-2.421, 9.624, 19.292], [-5.443, 0.948, 19.237], [-1.466, 4.402, 19.413], [-6.953, 0.652, 21.699], [-2.981, 4.104, 21.844], [-5.944, -4.613, 21.794], [-1.919, -1.109, 21.843], [-5.472, 4.939, 21.519], [-1.44, 8.443, 21.629], [-4.434, -0.248, 21.702], [-0.439, 3.24, 21.705], [-4.967, 2.354, 21.584], [-0.923, 5.86, 21.709], [-3.952, -2.848, 21.715], [0.061, 0.644, 21.629], [-7.454, 3.222, 21.382], [-3.439, 6.723, 21.673], [-6.451, -1.975, 21.663], [-2.43, 1.502, 21.77]]}, "structure_relaxed_in_r2scan": {"lattice_angstrom": [[-2.007, 10.427, 0.0], [-8.027, -6.951, 0.0], [-0.03, 6.063, 40.584]], "species": ["Sc", "Sc", "Sc", "Sc", "Pd", "Pd", "Pd", "Pd", "Pd", "Pd", "Pd", "Pd", "Ge", "Pd", "Pd", "Ge", "Pd", "Pd", "Pd", "Pd", "Sc", "Pd", "Ge", "Pd", "Ge", "Sc", "Sc", "Sc", "Ge", "Pd", "Pd", "Ge", "Pd", "Ge", "Pd", "Pd", "Ge", "Pd", "Ge", "Pd", "Ge", "Ge", "Ge", "Pd", "Ge", "Ge", "Ge", "Ge", "Ge", "Ge", "Ge", "Ge", "Ge", "Ge", "Ge", "Ge", "Ge", "Ge", "Ge", "Ge", "Ge", "Ge", "Ge", "Ge", "Ge", "Ge", "Ge", "Ge", "Ge", "Ge", "Ge", "Ge", "Ge", "Ge", "Ge", "Ge", "Ge", "Ge", "Ge", "Ge", "Ge", "Ge", "Ge", "Ge", "Ge", "Ge", "Ge", "Ge", "Ge", "Ge", "Ge", "Ge", "Ge", "Ge", "Ge", "Ge", "Ge", "Ge", "Ge", "Ge", "Ge", "Ge", "Ge", "Ge", "Ge", "Ge", "Ge", "Ge", "Ge", "Ge", "Ge", "Ge", "Ge", "Ge", "Ge", "Ge", "Ge", "Ge", "Ge", "Ge", "Ge", "Ge", "Ge", "Ge", "Ge", "Ge", "Ge", "Ge", "Ge", "Pd", "Ge", "Pd", "Pd", "Ge", "Ge", "Pd", "Pd", "Pd", "Ge", "Ge", "Pd", "Pd", "Ge", "Ge", "Pd", "Ge", "Ge", "Pd", "Pd", "Sc", "Sc", "Ge", "Sc", "Pd", "Pd", "Sc", "Pd", "Ge", "Ge", "Ge", "Pd", "Pd", "Pd", "Pd", "Pd", "Pd", "Pd", "Pd", "Pd", "Sc", "Sc", "Pd", "Pd", "Sc", "Sc", "Pd", "Sc", "Sc", "Sc", "Sc", "Pd", "Pd", "Pd", "Pd", "Pd", "Pd", "Pd", "Pd", "Pd", "Pd", "Pd", "Pd", "Sc", "Sc", "Sc", "Sc", "Pd", "Pd", "Pd", "Pd", "Pd", "Pd", "Pd", "Pd", "Pd", "Pd", "Pd", "Pd"], "cartesian_positions_angstrom": [[-4.96, 0.136, -16.793], [-5.973, 5.76, -16.673], [-0.723, 3.835, -16.805], [-1.876, 9.067, -16.624], [-5.375, 2.992, -16.462], [-7.888, 3.948, -16.59], [-6.073, -2.654, -16.797], [-2.442, -0.448, -16.654], [-7.371, 1.284, -16.528], [-3.968, 7.369, -16.49], [-1.443, 6.462, -16.543], [-0.394, 1.296, -16.517], [-7.359, -0.952, -15.485], [-3.369, 4.741, -16.4], [-2.892, 2.098, -16.059], [-6.609, -4.63, -15.044], [-4.164, -1.942, -14.926], [-3.504, 8.991, -14.328], [-9.295, 3.51, -14.182], [-5.82, 0.356, -14.087], [-6.621, 3.18, -14.135], [-1.212, 4.747, -14.154], [-3.337, 0.337, -14.256], [-8.647, 0.805, -14.014], [-6.306, 6.248, -13.878], [-3.208, 6.503, -13.912], [-1.06, 2.086, -13.551], [-6.464, -2.382, -13.338], [-3.631, 3.613, -14.208], [-7.982, 5.051, -12.264], [-4.275, 1.998, -12.375], [-2.142, 8.953, -12.257], [-3.602, -2.487, -12.085], [-7.026, 1.098, -11.953], [-4.912, 4.9, -12.432], [-2.168, -0.035, -12.048], [-0.87, 4.494, -11.604], [-9.253, -0.002, -11.228], [-6.384, 3.358, -11.118], [-1.914, 2.424, -10.846], [-7.955, -6.11, -11.003], [-5.671, -3.383, -10.875], [-4.389, -0.234, -11.006], [-6.784, -1.141, -10.945], [-3.74, 6.716, -10.999], [-8.061, -0.022, -8.814], [-1.963, 3.528, -8.671], [-6.032, 3.431, -8.648], [-7.998, -6.887, -8.622], [-4.038, 0.019, -8.57], [-5.962, -3.482, -8.473], [-3.994, 6.966, -8.58], [-4.004, 4.624, -7.831], [-1.963, 8.125, -7.832], [-6.085, 1.125, -7.803], [-8.01, -2.276, -7.796], [-2.005, 1.195, -7.816], [-7.99, 4.614, -7.75], [-3.969, -2.287, -7.75], [-8.027, -2.317, -5.325], [-2.007, 8.11, -5.325], [-6.02, 1.158, -5.325], [-8.027, 4.634, -5.325], [-2.007, 1.158, -5.325], [-4.013, 4.634, -5.325], [-4.013, -2.317, -5.325], [-6.02, -1.158, -4.506], [-8.027, 2.317, -4.506], [-4.013, 2.317, -4.506], [-6.02, 5.793, -4.506], [-8.027, -4.634, -4.506], [-2.007, 5.793, -4.506], [-2.007, -1.158, -4.506], [-6.02, -1.158, -2.048], [-8.027, 2.317, -2.048], [-4.013, 2.317, -2.048], [-6.02, 5.793, -2.048], [-8.027, -4.634, -2.048], [-2.007, 5.793, -2.048], [-2.007, -1.158, -2.048], [-4.013, 0.0, -1.229], [-6.02, 3.476, -1.229], [-2.007, 3.476, -1.229], [-4.013, 6.951, -1.229], [-6.02, -3.476, -1.229], [-8.027, 0.0, -1.229], [-2.007, 10.427, -1.229], [-4.013, 0.0, 1.229], [-6.02, 3.476, 1.229], [-2.007, 3.476, 1.229], [-4.013, 6.951, 1.229], [-6.02, -3.476, 1.229], [-8.027, 0.0, 1.229], [0.0, 0.0, 1.229], [-2.007, 1.158, 2.048], [-4.013, 4.634, 2.048], [-8.027, -2.317, 2.048], [-2.007, 8.11, 2.048], [-4.013, -2.317, 2.048], [-6.02, 1.158, 2.048], [-8.027, 4.634, 2.048], [-2.007, 1.158, 4.506], [-4.013, 4.634, 4.506], [-8.027, -2.317, 4.506], [-2.007, 8.11, 4.506], [-4.013, -2.317, 4.506], [-6.02, 1.158, 4.506], [-8.027, 4.634, 4.506], [-8.027, -4.634, 5.325], [-2.007, 5.793, 5.325], [-6.02, -1.158, 5.325], [-8.027, 2.317, 5.325], [-2.007, -1.158, 5.325], [-4.013, 2.317, 5.325], [-6.02, 5.793, 5.325], [-2.002, 5.852, 7.744], [-1.954, -1.111, 7.78], [-5.999, -1.194, 7.827], [-4.105, 2.371, 7.821], [-6.035, 5.723, 7.831], [-7.984, 2.402, 7.762], [-7.996, -4.664, 7.874], [-2.021, 3.507, 8.481], [-8.004, 0.07, 8.522], [-4.049, 7.0, 8.547], [-3.984, 0.023, 8.555], [-5.983, -3.506, 8.775], [-9.981, 3.428, 8.803], [-6.047, 3.468, 8.906], [-5.399, 6.957, 10.671], [-2.361, 4.48, 10.731], [-6.045, -4.842, 11.086], [-2.614, 6.937, 10.691], [-8.245, 0.802, 10.88], [-4.06, -0.264, 11.003], [-6.836, 2.802, 11.24], [-1.781, 9.83, 11.244], [-4.712, 4.369, 11.746], [-5.548, -2.494, 11.443], [-2.034, -1.644, 11.736], [-8.056, -2.798, 11.801], [-6.326, -0.224, 12.21], [-0.308, 1.633, 12.04], [-4.764, 1.819, 12.37], [-2.493, 2.763, 12.446], [-7.362, 4.345, 13.117], [-3.601, 6.169, 12.916], [-1.024, 6.715, 12.965], [-6.266, 6.508, 13.309], [-2.399, 0.302, 13.755], [-7.342, 1.838, 14.029], [-1.331, 4.402, 13.963], [-6.8, -3.78, 14.289], [-7.624, -6.398, 14.313], [-4.311, 8.118, 14.289], [-4.442, 3.728, 14.618], [-4.911, 0.658, 14.637], [-7.186, -0.95, 14.613], [-1.937, 8.498, 14.734], [-4.688, -1.881, 14.811], [-2.64, 5.998, 15.231], [-1.728, 2.428, 15.259], [-6.89, 4.668, 15.609], [-8.425, 0.373, 16.513], [-6.263, 2.166, 16.619], [-1.366, 0.292, 16.756], [-5.426, -3.237, 16.777], [-7.479, -4.82, 16.754], [-3.402, -1.367, 16.833], [-4.906, 6.263, 16.885], [-8.419, -2.313, 16.952], [-5.985, -0.538, 16.925], [-3.176, 4.03, 17.054], [-3.743, 1.375, 17.053], [-8.813, 3.052, 16.944], [-2.94, 8.098, 16.976], [-5.901, 3.583, 18.827], [-1.911, 6.999, 19.138], [-4.938, -1.667, 19.199], [-0.945, 1.795, 19.102], [-4.451, 7.877, 19.261], [-8.447, 4.436, 19.165], [-3.423, 2.664, 19.388], [-7.476, -0.811, 19.218], [-3.94, 5.285, 19.281], [-7.911, 1.793, 19.06], [-2.901, 0.052, 19.307], [-6.966, -3.413, 19.137], [-6.462, 6.138, 19.182], [-2.407, 9.609, 19.282], [-5.432, 0.943, 19.21], [-1.454, 4.4, 19.358], [-6.939, 0.647, 21.627], [-2.964, 4.106, 21.767], [-5.936, -4.592, 21.704], [-1.902, -1.109, 21.763], [-5.464, 4.945, 21.501], [-1.421, 8.442, 21.633], [-4.42, -0.236, 21.65], [-0.409, 3.234, 21.62], [-4.954, 2.364, 21.567], [-0.911, 5.861, 21.643], [-3.933, -2.846, 21.641], [0.086, 0.64, 21.607], [-7.438, 3.222, 21.369], [-3.429, 6.732, 21.599], [-6.43, -1.973, 21.607], [-2.405, 1.501, 21.726]]}}], "notes_on_the_results": {"notes": ["the chemical potentials given are in the middle of the range that the two crystals allow; the search could add or remove atoms at those, as if from a reservoir, and the interface energy includes what that gained; had the two crystals been their only source, with pure elements left over, the same cells would give about 0.4 J/m², or less if those elements reacted in turn", "at hole barriers under 0.02 eV the Fermi level is inside r²SCAN's own valence band, whose holes may hold the barrier up", "in all of its cells the two crystals have mixed, so the interface isn't abrupt: the barrier there is that of the mixed layer found, and not of the contact's own crystal and face, and the interface energy includes the heat of that reaction, as far as this thin cell and short search let it go"]}, "run_times": ["structure search with the learned potential PET-MAD, 2 runs (208 atoms): 1,199 to 1,249 s each on 16 vCPUs (AMD EPYC).", "r²SCAN relaxation in our DFT code, 2 runs (208 atoms): 189 to 514 s each on 60 vCPUs (AMD EPYC).", "r²SCAN single point in our DFT code (208 atoms): 1,041 s on 60 vCPUs (AMD EPYC).", "r²SCAN single point in our DFT code (208 atoms): 460 s on 60 vCPUs (AMD EPYC)."]}